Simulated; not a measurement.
{"formula": "BiInIrO6", "space_group": "P-31c", "property": "lattice thermal conductivity", "of": {"temperature_K": 600}, "method": {"name": "the phonons' Boltzmann equation with three-phonon, four-phonon and isotope scattering but none by electrons or spins, and wave-like tunnelling between branches, on forces from r²SCAN", "program": "The DFT code, phono3py 4.13 and FourPhonon 1.3, with our own scripts for the force constants", "known_error": "In our test of r²SCAN near 300 K on 7 crystals with such strongly damped phonons, it was typically a factor of 1.4 from the measured value, and mostly too low. None of those was a metal or a magnet, or held hydrogen."}, "notes": ["The crystal is taken as perfectly ordered, and any mixing of its elements on one kind of site, as in a solid solution, would usually lower the conductivity, and greatly if their masses differ widely.", "The conductivity is a mean over directions, for the perfect lattice as it is at 0 K, whether or not that survives to this temperature.", "The force constants were fitted to the forces in 40 randomly displaced supercells, without the long-range forces of Born charges, which need a gap.", "In r²SCAN the crystal has no gap, or one of under 0.1 eV. Heat that electrons carry, which is most of a good metal's, is left out, and so is their scattering of phonons. In our test, InAs, InSb and black phosphorus, whose calculated gaps are under 0.1 eV, came within 13% of their measured conductivities. Cu, TiC and θ-TaN came within 15% of the lattice's part in published calculations that have that scattering, but W was 4 times as high. Al was about 2 to 3.5 times as high as published even without it. TiN, HfN, TaC and NbC, which were checked for their high values, were 4 to 9 times as high as published lattice parts.", "The strongest bonds set the cubic forces' share, which says little of a loosely held atom.", "The carriers' medians are weighted by the heat that each mode carries, and that of the free path needn't be the product of the other two. These medians follow whichever modes still carry the heat, so more scattering can raise them.", "Branches are counted from the lowest at each wavevector.", "The phonons' mesh has 405 wavevectors, and a listed mode's share of the heat is that of all its equivalent wavevectors together. The modes nearest Γ also stand for the longer waves that the mesh misses, so their shares, and those of the lowest frequencies, depend on the mesh. The four-phonon rates are sampled at random, so the lifetime and share of a mode that is scattered mostly that way can be far off.", "Tunnelling between branches is in the conductivity, and is left out of the shares of the heat and of the medians.", "The heat capacity and the diffusivity too are the vibrations' alone.", "The supercells' electrons are smeared by 0.2 eV, which weakens any anomaly that comes from the Fermi surface.", "Wavevectors q are in the reciprocal axes of the conventional cell.", "The vibrations are calculated without spin–orbit coupling, which can shift them with such heavy atoms.", "The remaining notes are on the crystal's structure and ground state.", "Without a U, r²SCAN can turn an insulating oxide or halide with moments into a metal.", "The magnetic orders were compared without spin–orbit coupling, which is strong on Ir, and can change which is lowest.", "r²SCAN can give a metal moments that are too large, or that the real one lacks, and can choose the wrong order."], "caution": "Some of these results are doubtful; see the notes after them.", "structure": {"cell": {"a": 5.416, "c": 9.487}, "sites": [["Bi", "2b", 0, 0, 0], ["In", "2c", "1/3", "2/3", 0.25], ["Ir", "2d", "2/3", "1/3", 0.25], ["O", "12i", 0.0308, 0.3784, 0.6357]], "relaxed_in": "r²SCAN", "starting_structure": "a calculated one from the Alexandria database"}, "values": {"conductivity_W_per_m_K": 1.2, "conductivity_by_axis_W_per_m_K": {"a": 1.2, "b": 1.2, "c": 1.2}, "isotopically_pure_conductivity_W_per_m_K": 1.2, "conductivity_in_100_nm_grains_W_per_m_K": 1.1, "frequency_below_which_heat_is_carried_in_100_nm_grains_cm-1": {"50%": 53, "90%": 401}, "percent_of_heat_by_the_lowest_three_branches_in_100_nm_grains": 54, "lattice_thermal_diffusivity_mm2_per_s": 0.4, "isochoric_heat_capacity_MJ_per_m3_K": 2.9, "heat_carriers": {"median_free_path_nm": 2.4, "median_speed_km_per_s": 1.9, "median_lifetime_ps": 1.6, "percent_of_heat_capacity_that_carries_half_the_heat": 1.7}, "frequency_below_which_heat_is_carried_cm-1": {"50%": 49, "90%": 396}, "percent_of_heat_by_frequency_cm-1": {"0 to 100": 72, "100 to 200": 9, "200 to 300": 7, "300 to 400": 3, "400 to 500": 4, "500 to 600": 5, "over 600": 1}, "percent_of_heat_by_branch": {"1": 24, "2": 16, "3": 17, "4": 4, "5": 4, "6": 2, "7 to 54": 33}, "modes_that_carry_the_most_heat": [{"branch": 1, "at": "q = (1/9, 0, 1/5)", "equivalent_wavevectors": 12, "frequency_cm-1": 22, "speed_km_per_s": 2.1, "lifetime_ps": 12, "percent_of_heat": 6.9}, {"branch": 3, "at": "q = (1/9, 0, 0)", "equivalent_wavevectors": 6, "frequency_cm-1": 40, "speed_km_per_s": 4.7, "lifetime_ps": 3.0, "percent_of_heat": 4.9}, {"branch": 3, "at": "q = (1/9, 0, 1/5)", "equivalent_wavevectors": 12, "frequency_cm-1": 48, "speed_km_per_s": 3.8, "lifetime_ps": 2.6, "percent_of_heat": 4.6}, {"branch": 2, "at": "q = (1/9, 0, 1/5)", "equivalent_wavevectors": 12, "frequency_cm-1": 27, "speed_km_per_s": 2.5, "lifetime_ps": 5.0, "percent_of_heat": 3.8}, {"branch": 1, "at": "q = (1/9, 0, 0)", "equivalent_wavevectors": 6, "frequency_cm-1": 18, "speed_km_per_s": 2.1, "lifetime_ps": 10, "percent_of_heat": 3.4}, {"branch": 2, "at": "q = (1/9, 0, 0)", "equivalent_wavevectors": 6, "frequency_cm-1": 23, "speed_km_per_s": 2.7, "lifetime_ps": 4.3, "percent_of_heat": 2.3}, {"branch": 1, "at": "q = (1/9, 0, 2/5)", "equivalent_wavevectors": 12, "frequency_cm-1": 32, "speed_km_per_s": 1.9, "lifetime_ps": 6.2, "percent_of_heat": 2.2}, {"branch": 3, "at": "q = (0, 0, 1/5)", "equivalent_wavevectors": 2, "frequency_cm-1": 25, "speed_km_per_s": 3.5, "lifetime_ps": 6.2, "percent_of_heat": 1.8}], "heat_capacity_weighted_anharmonic_linewidth_percent_of_frequency": 7.6, "cubic_forces_at_classical_thermal_displacements_percent_of_harmonic": 23, "four_phonon_percent_of_heat_carrying_phonons_scattering": 22, "tunnelling_percent_of_conductivity": 46}, "ground_state": {"method": "r²SCAN", "program": "dft", "energy_above_hull_meV_per_atom": 60, "magnetic_order": "antiferromagnetic"}, "notes_on_the_results": {"notes": ["The forces are those of the antiferromagnetic state that was calculated, at 0 K. Its spins then have less symmetry than the crystal, so the fit averages the force constants over their domains, and misses the harmonic forces by 2.5%. Heat that the spins carry is left out, and so is their scattering of phonons. That scattering would lower the lattice's part, above all where the spins are disordered.", "The conductivity would be 19% higher without four-phonon scattering, and unchanged in the relaxation-time approximation.", "Our own correction for the longest sound waves, which phono3py's mesh samples poorly, gives 6% of the conductivity.", "The grains' walls are taken to scatter every phonon. The conductivity in grains includes 0.53 W/(m K) of tunnelling, which was calculated again with the walls' scattering added to the modes' widths.", "Tunnelling isn't calculated again for the mean values without four-phonon scattering and with one isotope of each element, but is held at 0.53 W/(m K).", "By the fitted force constants, the lowest optical mode at Γ is 69 cm⁻¹, moving the atoms mostly perpendicular to c, with 98% of its kinetic energy on Bi; and the lowest mode of the waves that double the cell, at M, is 21 cm⁻¹, with 46% of its kinetic energy on Bi, 42% on In and 11% on O. Under 40 cm⁻¹ the fit can be off by tens of cm⁻¹, and can hide a weak instability. A mode can be low because its atoms are heavy, so these shares needn't show which atom is held most loosely.", "At 600 K its phonons are strongly damped. Heat then also shifts their frequencies, which is left out, and can change the value by a third or more.", "A separate calculation of its harmonic spectrum, by frozen waves, found no imaginary mode at its own wavevectors.", "The remaining notes are on the crystal's structure and ground state.", "A non-collinear magnetic order, of which none was calculated, is likely to be lower.", "Spin–orbit coupling takes the ground state's density of states at the Fermi level from 0.04 to 0.10 per eV per atom."]}, "run_times": {"this_property": ["Drawing of randomly displaced supercells: 4 s on 4 vCPUs (AMD EPYC).", "r²SCAN single point, 42 runs (spin-polarised): from 1.8 min (108 atoms, 18 k-points) to 5.2 min (108 atoms, 48 k-points) on 16 vCPUs (AMD EPYC), summing to 2.7 h.", "r²SCAN single point, 2 runs (180 atoms, 32 k-points, spin-polarised): 6.1 min each on 32 vCPUs (AMD EPYC).", "phono3py and FourPhonon, phonon Boltzmann transport with three-phonon scattering and randomly sampled four-phonon processes, after a fit of force constants to given forces (18 atoms, 405 three-phonon q-points): 3.7 min on 16 vCPUs (AMD EPYC).", "Together these used 51 vCPU-hours."]}}